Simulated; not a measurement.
{"series": "Ce on In in InGaZnO₄", "what_changes": "the dopant's concentration, and with it the shape of its ordered array", "about": "These values are gathered from the members' own records, and the series may have further members that aren't given here. A pair of members is compared in the methods that have both. The methods disagree on it if two put it in opposite orders, each by more than any stated margin, and it's otherwise too close to tell if one is within that margin. Signs are counted likewise. A percentage is null where the mean size is within the margin. Agreement between methods doesn't show that they're right.", "quantities": [{"quantity": "free electrons for each dopant, with holes negative", "methods_and_checks": ["Plane-wave PAW calculations in VASP 6.6.1 (our patched build) of ordered supercells with the undoped lattice, on r²SCAN's structures (with rVV10 in a layered host), with no spin–orbit coupling. Our own script unfolds their bands onto the host's."], "members": [{"member": "4% of the In sites (4.9×10²⁰ cm⁻³)", "note": "In LAK it has a moment. In r²SCAN and LAK its own states pin the Fermi level, so its carriers are a rough estimate, which is very sensitive to its bonds and the k-mesh.", "r²SCAN": 0.35, "LAK": 0.3}, {"member": "11.1% of the In sites (1.4×10²¹ cm⁻³)", "note": "In HSE06, r²SCAN, TASK and LAK it has a moment. In r²SCAN, TASK and LAK its own states pin the Fermi level, so its carriers are a rough estimate, which is very sensitive to its bonds and the k-mesh. In HSE06 other states lie between the host's edges, so the cell's own gap is narrower.", "HSE06": 0.0, "r²SCAN": 0.34, "TASK": 0.31, "LAK": 0.31}, {"member": "25% of the In sites (3.1×10²¹ cm⁻³)", "note": "In HSE06, r²SCAN, TASK and LAK it has a moment. In r²SCAN, TASK and LAK its own states pin the Fermi level, so its carriers are a rough estimate, which is very sensitive to its bonds and the k-mesh. In HSE06 other states lie between the host's edges, so the cell's own gap is narrower.", "HSE06": 0.0, "r²SCAN": 0.21, "TASK": 0.14, "LAK": 0.12}], "agreement": {"margin": 0.15, "all methods": {"on_each_member's_sign": {"agree": 1, "disagree": 0, "too_close_to_tell": 2}, "on_each_pair's_order": {"agree": 0, "disagree": 0, "too_close_to_tell": 3}}, "LAK against r²SCAN": {"on_each_member's_sign": {"agree": 2, "disagree": 0, "too_close_to_tell": 1}, "on_each_pair's_order": {"agree": 0, "disagree": 0, "too_close_to_tell": 3}, "mean_difference": -0.0567, "mean_absolute_difference_as_percent_of_the_mean_size": 18.9, "mean_absolute_difference_in_changes_between_members_as_percent_of_their_mean_size": null}, "HSE06 against r²SCAN": {"on_each_member's_sign": {"agree": 0, "disagree": 0, "too_close_to_tell": 2}, "on_each_pair's_order": {"agree": 0, "disagree": 0, "too_close_to_tell": 1}, "mean_difference": -0.275, "mean_absolute_difference_as_percent_of_the_mean_size": 100.0, "mean_absolute_difference_in_changes_between_members_as_percent_of_their_mean_size": null}, "TASK against r²SCAN": {"on_each_member's_sign": {"agree": 1, "disagree": 0, "too_close_to_tell": 1}, "on_each_pair's_order": {"agree": 0, "disagree": 0, "too_close_to_tell": 1}, "mean_difference": -0.05, "mean_absolute_difference_as_percent_of_the_mean_size": 18.2, "mean_absolute_difference_in_changes_between_members_as_percent_of_their_mean_size": null}}}, {"quantity": "the gap between the cell's own filled and empty bands, at the undoped lattice, in eV", "methods_and_checks": ["Plane-wave PAW calculations in VASP 6.6.1 (our patched build) of ordered supercells with the undoped lattice, on r²SCAN's structures (with rVV10 in a layered host), with no spin–orbit coupling. Our own script unfolds their bands onto the host's. It's over the k-points that were run, and counts the dopant's own bands. It's negative where they overlap, and isn't given where the carriers are clearly free or a band is partly filled. "], "members": [{"member": "4% of the In sites (4.9×10²⁰ cm⁻³)", "note": "In LAK it has a moment. In r²SCAN and LAK its own states pin the Fermi level, so its carriers are a rough estimate, which is very sensitive to its bonds and the k-mesh."}, {"member": "11.1% of the In sites (1.4×10²¹ cm⁻³)", "note": "In HSE06, r²SCAN, TASK and LAK it has a moment. In r²SCAN, TASK and LAK its own states pin the Fermi level, so its carriers are a rough estimate, which is very sensitive to its bonds and the k-mesh. In HSE06 other states lie between the host's edges, so the cell's own gap is narrower.", "HSE06": 0.134}, {"member": "25% of the In sites (3.1×10²¹ cm⁻³)", "note": "In HSE06, r²SCAN, TASK and LAK it has a moment. In r²SCAN, TASK and LAK its own states pin the Fermi level, so its carriers are a rough estimate, which is very sensitive to its bonds and the k-mesh. In HSE06 other states lie between the host's edges, so the cell's own gap is narrower.", "HSE06": 0.275}]}, {"quantity": "the change in the gap between the host's band edges, at the undoped lattice, in eV", "methods_and_checks": ["Plane-wave PAW calculations in VASP 6.6.1 (our patched build) of ordered supercells with the undoped lattice, on r²SCAN's structures (with rVV10 in a layered host), with no spin–orbit coupling. Our own script unfolds their bands onto the host's. None of these functionals has the carriers' dynamical screening, which narrows a real doped crystal's gap, and only the hybrid has part of their exchange. The gap's narrowing by carriers missed our check: for Si in β-Ga₂O₃ and Zn in GaAs, HSE06 gave only about 12% of that inferred from measurements, and the meta-GGAs about 5%. For 11 isovalent dopants in tetrahedral hosts and In₂O₃, HSE06's change of gap, with the lattice free, always had the measured sign, and a median error of 0.02 eV, or 18% (15 to 34% in the meta-GGAs). It missed our check on the differences between one host's dopants. The array's shape matters. For 147 dopants in two shapes of cell, scaled to one concentration, r²SCAN's change of gap differed by a median of 0.012 eV (28% of it), and for one in ten by over 0.04 eV, or more than its own size. The edges are the host's own, at 0.33 of the way from Γ to Z and at Γ, and each is the mean of any states that the dopant splits, at one k-point of the cell. Its own states, a split-off one or another valley may lie further into the gap."], "members": [{"member": "4% of the In sites (4.9×10²⁰ cm⁻³)", "note": "In LAK it has a moment. In r²SCAN and LAK its own states pin the Fermi level, so its carriers are a rough estimate, which is very sensitive to its bonds and the k-mesh.", "r²SCAN": 0.052, "LAK": 0.057}, {"member": "11.1% of the In sites (1.4×10²¹ cm⁻³)", "note": "In HSE06, r²SCAN, TASK and LAK it has a moment. In r²SCAN, TASK and LAK its own states pin the Fermi level, so its carriers are a rough estimate, which is very sensitive to its bonds and the k-mesh. In HSE06 other states lie between the host's edges, so the cell's own gap is narrower.", "HSE06": 0.175, "r²SCAN": 0.145, "TASK": 0.141, "LAK": 0.157}, {"member": "25% of the In sites (3.1×10²¹ cm⁻³)", "note": "In HSE06, r²SCAN, TASK and LAK it has a moment. In r²SCAN, TASK and LAK its own states pin the Fermi level, so its carriers are a rough estimate, which is very sensitive to its bonds and the k-mesh. In HSE06 other states lie between the host's edges, so the cell's own gap is narrower.", "HSE06": 0.362, "r²SCAN": 0.3, "TASK": 0.282, "LAK": 0.319}], "agreement": {"margin": 0.01, "all methods": {"on_each_member's_sign": {"agree": 3, "disagree": 0}, "on_each_pair's_order": {"agree": 3, "disagree": 0}}, "LAK against r²SCAN": {"on_each_member's_sign": {"agree": 3, "disagree": 0}, "on_each_pair's_order": {"agree": 3, "disagree": 0}, "mean_difference": 0.012, "mean_absolute_difference_as_percent_of_the_mean_size": 7.2, "mean_absolute_difference_in_changes_between_members_as_percent_of_their_mean_size": 5.6}, "HSE06 against r²SCAN": {"on_each_member's_sign": {"agree": 2, "disagree": 0}, "on_each_pair's_order": {"agree": 1, "disagree": 0}, "mean_difference": 0.046, "mean_absolute_difference_as_percent_of_the_mean_size": 20.7, "mean_absolute_difference_in_changes_between_members_as_percent_of_their_mean_size": 20.6}, "TASK against r²SCAN": {"on_each_member's_sign": {"agree": 2, "disagree": 0}, "on_each_pair's_order": {"agree": 1, "disagree": 0}, "mean_difference": -0.011, "mean_absolute_difference_as_percent_of_the_mean_size": 4.9, "mean_absolute_difference_in_changes_between_members_as_percent_of_their_mean_size": 9.0}}}, {"quantity": "the change in the gap once the lattice is free, in eV", "methods_and_checks": ["Plane-wave PAW calculations in VASP 6.6.1 (our patched build) of ordered supercells with the undoped lattice, on r²SCAN's structures (with rVV10 in a layered host), with no spin–orbit coupling. Our own script unfolds their bands onto the host's. None of these functionals has the carriers' dynamical screening, which narrows a real doped crystal's gap, and only the hybrid has part of their exchange. The gap's narrowing by carriers missed our check: for Si in β-Ga₂O₃ and Zn in GaAs, HSE06 gave only about 12% of that inferred from measurements, and the meta-GGAs about 5%. For 11 isovalent dopants in tetrahedral hosts and In₂O₃, HSE06's change of gap, with the lattice free, always had the measured sign, and a median error of 0.02 eV, or 18% (15 to 34% in the meta-GGAs). It missed our check on the differences between one host's dopants. The array's shape matters. For 147 dopants in two shapes of cell, scaled to one concentration, r²SCAN's change of gap differed by a median of 0.012 eV (28% of it), and for one in ten by over 0.04 eV, or more than its own size. The edges are the host's own, at 0.33 of the way from Γ to Z and at Γ, and each is the mean of any states that the dopant splits, at one k-point of the cell. Its own states, a split-off one or another valley may lie further into the gap. To that is added the undoped host's change of gap, in r²SCAN, under the strain that would free the doped cell."], "members": [{"member": "4% of the In sites (4.9×10²⁰ cm⁻³)", "note": "In LAK it has a moment. In r²SCAN and LAK its own states pin the Fermi level, so its carriers are a rough estimate, which is very sensitive to its bonds and the k-mesh.", "r²SCAN": 0.038, "LAK": 0.043}, {"member": "11.1% of the In sites (1.4×10²¹ cm⁻³)", "note": "In HSE06, r²SCAN, TASK and LAK it has a moment. In r²SCAN, TASK and LAK its own states pin the Fermi level, so its carriers are a rough estimate, which is very sensitive to its bonds and the k-mesh. In HSE06 other states lie between the host's edges, so the cell's own gap is narrower.", "HSE06": 0.136, "r²SCAN": 0.107, "TASK": 0.103, "LAK": 0.119}, {"member": "25% of the In sites (3.1×10²¹ cm⁻³)", "note": "In HSE06, r²SCAN, TASK and LAK it has a moment. In r²SCAN, TASK and LAK its own states pin the Fermi level, so its carriers are a rough estimate, which is very sensitive to its bonds and the k-mesh. In HSE06 other states lie between the host's edges, so the cell's own gap is narrower.", "HSE06": 0.274, "r²SCAN": 0.213, "TASK": 0.194, "LAK": 0.231}], "agreement": {"margin": 0.01, "all methods": {"on_each_member's_sign": {"agree": 3, "disagree": 0}, "on_each_pair's_order": {"agree": 3, "disagree": 0}}, "LAK against r²SCAN": {"on_each_member's_sign": {"agree": 3, "disagree": 0}, "on_each_pair's_order": {"agree": 3, "disagree": 0}, "mean_difference": 0.0117, "mean_absolute_difference_as_percent_of_the_mean_size": 9.8, "mean_absolute_difference_in_changes_between_members_as_percent_of_their_mean_size": 7.4}, "HSE06 against r²SCAN": {"on_each_member's_sign": {"agree": 2, "disagree": 0}, "on_each_pair's_order": {"agree": 1, "disagree": 0}, "mean_difference": 0.045, "mean_absolute_difference_as_percent_of_the_mean_size": 28.1, "mean_absolute_difference_in_changes_between_members_as_percent_of_their_mean_size": 30.2}, "TASK against r²SCAN": {"on_each_member's_sign": {"agree": 2, "disagree": 0}, "on_each_pair's_order": {"agree": 1, "disagree": 0}, "mean_difference": -0.0115, "mean_absolute_difference_as_percent_of_the_mean_size": 7.2, "mean_absolute_difference_in_changes_between_members_as_percent_of_their_mean_size": 14.2}}}, {"quantity": "the Fermi level's depth into the conduction band, in eV", "methods_and_checks": ["Plane-wave PAW calculations in VASP 6.6.1 (our patched build) of ordered supercells with the undoped lattice, on r²SCAN's structures (with rVV10 in a layered host), with no spin–orbit coupling. Our own script unfolds their bands onto the host's. The rise of the absorption edge, or of the Fermi level over the valence edge, missed our check: for 10 donors in oxides and GaN, HSE06's was always above the measured one, by a median of 0.24 eV, or 82%, and the meta-GGAs' by 0.23 to 0.29 eV. It had the right order in 39 of the 41 pairs of one lab's samples that differ by over 0.05 eV. Between two shapes of cell, for 120 donors and acceptors in r²SCAN, the dopant's effect on the Fermi level differed by a median of 0.006 eV (2% of its depth), and for one in ten by over 0.04 eV (9%). Its effect on the mass differed by under 4% of the mass for nine in ten."], "members": [{"member": "4% of the In sites (4.9×10²⁰ cm⁻³)", "note": "In LAK it has a moment. In r²SCAN and LAK its own states pin the Fermi level, so its carriers are a rough estimate, which is very sensitive to its bonds and the k-mesh.", "r²SCAN": 0.429, "LAK": 0.374}, {"member": "11.1% of the In sites (1.4×10²¹ cm⁻³)", "note": "In HSE06, r²SCAN, TASK and LAK it has a moment. In r²SCAN, TASK and LAK its own states pin the Fermi level, so its carriers are a rough estimate, which is very sensitive to its bonds and the k-mesh. In HSE06 other states lie between the host's edges, so the cell's own gap is narrower.", "r²SCAN": 0.729, "TASK": 0.631, "LAK": 0.671}, {"member": "25% of the In sites (3.1×10²¹ cm⁻³)", "note": "In HSE06, r²SCAN, TASK and LAK it has a moment. In r²SCAN, TASK and LAK its own states pin the Fermi level, so its carriers are a rough estimate, which is very sensitive to its bonds and the k-mesh. In HSE06 other states lie between the host's edges, so the cell's own gap is narrower.", "r²SCAN": 0.838, "TASK": 0.614, "LAK": 0.598}], "agreement": {"margin": 0.03, "all methods": {"on_each_member's_sign": {"agree": 3, "disagree": 0}, "on_each_pair's_order": {"agree": 2, "disagree": 1}}, "LAK against r²SCAN": {"on_each_member's_sign": {"agree": 3, "disagree": 0}, "on_each_pair's_order": {"agree": 2, "disagree": 1}, "mean_difference": -0.118, "mean_absolute_difference_as_percent_of_the_mean_size": 17.7, "mean_absolute_difference_in_changes_between_members_as_percent_of_their_mean_size": 45.2}, "TASK against r²SCAN": {"on_each_member's_sign": {"agree": 2, "disagree": 0}, "on_each_pair's_order": {"agree": 0, "disagree": 0, "too_close_to_tell": 1}, "mean_difference": -0.161, "mean_absolute_difference_as_percent_of_the_mean_size": 20.5, "mean_absolute_difference_in_changes_between_members_as_percent_of_their_mean_size": 115.6}}}, {"quantity": "the electrons' optical mass, in free electron masses", "methods_and_checks": ["Plane-wave PAW calculations in VASP 6.6.1 (our patched build) of ordered supercells with the undoped lattice, on r²SCAN's structures (with rVV10 in a layered host), with no spin–orbit coupling. Our own script unfolds their bands onto the host's. The masses missed our check against measured plasma energies: for 10 pairs of host and dopant, HSE06's median error was 32%, and the meta-GGAs' 19 to 34%. In HSE06, Mo in In₂O₃ got no mass, and counts as a miss. P in Ge was within 1%, Sn in In₂O₃ about 10% too light, C in GaAs 45% too heavy, and Nb in SrTiO₃ 65% too light. Two labs' masses for Al in ZnO themselves differ by a factor of 1.8. Between two shapes of cell, for 120 donors and acceptors in r²SCAN, the dopant's effect on the Fermi level differed by a median of 0.006 eV (2% of its depth), and for one in ten by over 0.04 eV (9%). Its effect on the mass differed by under 4% of the mass for nine in ten."], "members": [{"member": "4% of the In sites (4.9×10²⁰ cm⁻³)", "note": "In LAK it has a moment. In r²SCAN and LAK its own states pin the Fermi level, so its carriers are a rough estimate, which is very sensitive to its bonds and the k-mesh.", "r²SCAN": 0.304, "LAK": 0.304}, {"member": "11.1% of the In sites (1.4×10²¹ cm⁻³)", "note": "In HSE06, r²SCAN, TASK and LAK it has a moment. In r²SCAN, TASK and LAK its own states pin the Fermi level, so its carriers are a rough estimate, which is very sensitive to its bonds and the k-mesh. In HSE06 other states lie between the host's edges, so the cell's own gap is narrower.", "r²SCAN": 0.361, "TASK": 0.366, "LAK": 0.355}, {"member": "25% of the In sites (3.1×10²¹ cm⁻³)", "note": "In HSE06, r²SCAN, TASK and LAK it has a moment. In r²SCAN, TASK and LAK its own states pin the Fermi level, so its carriers are a rough estimate, which is very sensitive to its bonds and the k-mesh. In HSE06 other states lie between the host's edges, so the cell's own gap is narrower."}], "agreement": {"margin": 0.03, "all methods": {"on_each_member's_sign": {"agree": 2, "disagree": 0}, "on_each_pair's_order": {"agree": 1, "disagree": 0}}, "LAK against r²SCAN": {"on_each_member's_sign": {"agree": 2, "disagree": 0}, "on_each_pair's_order": {"agree": 1, "disagree": 0}, "mean_difference": -0.003, "mean_absolute_difference_as_percent_of_the_mean_size": 0.9, "mean_absolute_difference_in_changes_between_members_as_percent_of_their_mean_size": 10.5}}}, {"quantity": "the electrons' optical mass over that of the undoped host's rigid bands with as many, less one, in %", "methods_and_checks": ["Plane-wave PAW calculations in VASP 6.6.1 (our patched build) of ordered supercells with the undoped lattice, on r²SCAN's structures (with rVV10 in a layered host), with no spin–orbit coupling. Our own script unfolds their bands onto the host's. Between two shapes of cell, for 120 donors and acceptors in r²SCAN, the dopant's effect on the Fermi level differed by a median of 0.006 eV (2% of its depth), and for one in ten by over 0.04 eV (9%). Its effect on the mass differed by under 4% of the mass for nine in ten."], "members": [{"member": "4% of the In sites (4.9×10²⁰ cm⁻³)", "note": "In LAK it has a moment. In r²SCAN and LAK its own states pin the Fermi level, so its carriers are a rough estimate, which is very sensitive to its bonds and the k-mesh.", "r²SCAN": 3.0, "LAK": 2.0}, {"member": "11.1% of the In sites (1.4×10²¹ cm⁻³)", "note": "In HSE06, r²SCAN, TASK and LAK it has a moment. In r²SCAN, TASK and LAK its own states pin the Fermi level, so its carriers are a rough estimate, which is very sensitive to its bonds and the k-mesh. In HSE06 other states lie between the host's edges, so the cell's own gap is narrower.", "r²SCAN": 3.0, "TASK": 2.0, "LAK": 2.0}, {"member": "25% of the In sites (3.1×10²¹ cm⁻³)", "note": "In HSE06, r²SCAN, TASK and LAK it has a moment. In r²SCAN, TASK and LAK its own states pin the Fermi level, so its carriers are a rough estimate, which is very sensitive to its bonds and the k-mesh. In HSE06 other states lie between the host's edges, so the cell's own gap is narrower."}], "agreement": {"margin": 8.0, "all methods": {"on_each_member's_sign": {"agree": 0, "disagree": 0, "too_close_to_tell": 2}, "on_each_pair's_order": {"agree": 0, "disagree": 0, "too_close_to_tell": 1}}, "LAK against r²SCAN": {"on_each_member's_sign": {"agree": 0, "disagree": 0, "too_close_to_tell": 2}, "on_each_pair's_order": {"agree": 0, "disagree": 0, "too_close_to_tell": 1}, "mean_difference": -1.0, "mean_absolute_difference_as_percent_of_the_mean_size": null, "mean_absolute_difference_in_changes_between_members_as_percent_of_their_mean_size": null}}}, {"quantity": "the rise of the vertical absorption edge with electrons, at the undoped lattice, in eV", "methods_and_checks": ["Plane-wave PAW calculations in VASP 6.6.1 (our patched build) of ordered supercells with the undoped lattice, on r²SCAN's structures (with rVV10 in a layered host), with no spin–orbit coupling. Our own script unfolds their bands onto the host's. None of these functionals has the carriers' dynamical screening, which narrows a real doped crystal's gap, and only the hybrid has part of their exchange. The rise of the absorption edge, or of the Fermi level over the valence edge, missed our check: for 10 donors in oxides and GaN, HSE06's was always above the measured one, by a median of 0.24 eV, or 82%, and the meta-GGAs' by 0.23 to 0.29 eV. It had the right order in 39 of the 41 pairs of one lab's samples that differ by over 0.05 eV."], "members": [{"member": "4% of the In sites (4.9×10²⁰ cm⁻³)", "note": "In LAK it has a moment. In r²SCAN and LAK its own states pin the Fermi level, so its carriers are a rough estimate, which is very sensitive to its bonds and the k-mesh.", "r²SCAN": 0.482, "LAK": 0.432}, {"member": "11.1% of the In sites (1.4×10²¹ cm⁻³)", "note": "In HSE06, r²SCAN, TASK and LAK it has a moment. In r²SCAN, TASK and LAK its own states pin the Fermi level, so its carriers are a rough estimate, which is very sensitive to its bonds and the k-mesh. In HSE06 other states lie between the host's edges, so the cell's own gap is narrower.", "r²SCAN": 0.876, "TASK": 0.773, "LAK": 0.83}, {"member": "25% of the In sites (3.1×10²¹ cm⁻³)", "note": "In HSE06, r²SCAN, TASK and LAK it has a moment. In r²SCAN, TASK and LAK its own states pin the Fermi level, so its carriers are a rough estimate, which is very sensitive to its bonds and the k-mesh. In HSE06 other states lie between the host's edges, so the cell's own gap is narrower.", "r²SCAN": 1.14, "TASK": 0.898, "LAK": 0.918}], "agreement": {"margin": 0.03, "all methods": {"on_each_member's_sign": {"agree": 3, "disagree": 0}, "on_each_pair's_order": {"agree": 3, "disagree": 0}}, "LAK against r²SCAN": {"on_each_member's_sign": {"agree": 3, "disagree": 0}, "on_each_pair's_order": {"agree": 3, "disagree": 0}, "mean_difference": -0.106, "mean_absolute_difference_as_percent_of_the_mean_size": 12.7, "mean_absolute_difference_in_changes_between_members_as_percent_of_their_mean_size": 26.7}, "TASK against r²SCAN": {"on_each_member's_sign": {"agree": 2, "disagree": 0}, "on_each_pair's_order": {"agree": 1, "disagree": 0}, "mean_difference": -0.172, "mean_absolute_difference_as_percent_of_the_mean_size": 17.1, "mean_absolute_difference_in_changes_between_members_as_percent_of_their_mean_size": 52.7}}}, {"quantity": "the lattice's mean linear strain over the dopants' density, in Å³", "methods_and_checks": ["r²SCAN in VASP 6.6.1 (our patched build): the stress of an ordered supercell, relaxed at the undoped lattice, over the host's stiffness. Against measured lattices, for 17 dopants in Si, Ge, diamond, GaAs, GaSb and two oxides, the median error in the strain over the dopants' density was 0.25 Å³, or 9%, with every sign right, which passed our check. In those oxides, Nb's in SrTiO₃ was 1% too large, and Sn's in In₂O₃ 37% too small. It has no layered host. "], "members": [{"member": "4% of the In sites (4.9×10²⁰ cm⁻³)", "note": "In LAK it has a moment. In r²SCAN and LAK its own states pin the Fermi level, so its carriers are a rough estimate, which is very sensitive to its bonds and the k-mesh.", "r²SCAN": 3.38}, {"member": "11.1% of the In sites (1.4×10²¹ cm⁻³)", "note": "In HSE06, r²SCAN, TASK and LAK it has a moment. In r²SCAN, TASK and LAK its own states pin the Fermi level, so its carriers are a rough estimate, which is very sensitive to its bonds and the k-mesh. In HSE06 other states lie between the host's edges, so the cell's own gap is narrower.", "r²SCAN": 3.3}, {"member": "25% of the In sites (3.1×10²¹ cm⁻³)", "note": "In HSE06, r²SCAN, TASK and LAK it has a moment. In r²SCAN, TASK and LAK its own states pin the Fermi level, so its carriers are a rough estimate, which is very sensitive to its bonds and the k-mesh. In HSE06 other states lie between the host's edges, so the cell's own gap is narrower.", "r²SCAN": 3.34}]}]}